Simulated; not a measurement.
{"formula": "CaNbSbO6", "space_group": "P-31c", "property": "band gap under pressure", "method": {"name": "r²SCAN, from cells of slightly less and more volume with the shape and atoms relaxed, at 0 K", "program": "dft", "known_error": "In our tests of r²SCAN on nine mostly stiff crystals without moments, the gap's dE/d ln V was on average 1.0 eV from the measured one and its dE/dP 7 meV per GPa, though a soft crystal's error per GPa can be many times that."}, "notes": ["The slopes leave out spin–orbit coupling, which can change them.", "The remaining notes are on the crystal's structure and ground state.", "In a wide-gap oxide of Ti, V, Nb, Ta, Mo or W, the gap in r²SCAN is typically 0 to 15% below the measured edge of absorption, by our tests."], "structure": {"cell": {"a": 5.291, "c": 9.946}, "sites": [["Ca", "2b", 0, 0, 0], ["Nb", "2c", "1/3", "2/3", 0.25], ["Sb", "2d", "2/3", "1/3", 0.25], ["O", "12i", 0.0016, 0.3717, 0.6413]], "relaxed_in": "r²SCAN", "starting_structure": "a calculated one from the Alexandria database"}, "values": {"gap_slope_with_pressure_meV_per_GPa": 11.2, "gap_slope_with_log_volume_eV": -1.06, "least_direct_gap_slope_with_log_volume_eV": -1.1, "hydrostatic_bulk_modulus_GPa": 94.2}, "ground_state": {"method": "r²SCAN", "program": "dft", "energy_above_hull_meV_per_atom": 68, "band_gap_eV": 3.36, "band_gap_with_spin_orbit_eV": 3.36, "magnetic_order": "none"}, "notes_on_the_results": {"notes": ["With 2% less and more volume (steps of 0.02 in ln V), and the shape and atoms relaxed, the pressure changes by +1.98 and −1.79 GPa, which is a bulk modulus of 94.2 GPa. Each 1% of volume changes a by 0.14% and c by 0.72%.", "The r²SCAN gap changes by +20 meV when squeezed and by −22 meV when stretched, so dE/d ln V is −1.06 eV and dE/dP is 11.2 meV per GPa.", "The least direct gap changes by +21 meV when squeezed and by −23 meV when stretched, so its dE/d ln V is −1.10 eV and its dE/dP is 11.7 meV per GPa."]}, "run_times": {"this_property": ["r²SCAN relaxation in a fixed cell, 5 runs (18 atoms, 196 k-points): from 8 s to 20 s (both of those: 2 steps) on 16 vCPUs, summing to 67 s.", "r²SCAN single point with band energies, 3 runs (18 atoms, 48 k-points, bands at 32 k-points): 13 to 14 s each on 4 vCPUs (AMD EPYC), summing to 41 s.", "Together these used 21 vCPU-minutes."]}}